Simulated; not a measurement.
{"formula": "CuF2", "space_group": "P2_1/c", "property": "band gap", "method": {"name": "HSE06, without phonons or spin–orbit coupling", "program": "dft", "known_error": "In our tests on 44 magnetic insulators of 3d metals, HSE06 missed the measured gap, mostly an edge of absorption, by 0.7 eV on average, and was usually too wide."}, "notes": ["Whether the gap is direct is judged in the zone of the magnetic cell, which is twice as large as the crystal's primitive cell and folds its bands.", "Excitations within a partly filled d shell can absorb light far below this gap.", "The remaining notes are on the crystal's structure and ground state.", "r²SCAN can choose the wrong magnetic order, or give one to a crystal that really has none."], "caution": "The crystal's structure or ground state is in some doubt; see the notes after the results.", "structure": {"cell": {"a": 3.331, "b": 4.528, "c": 5.303, "beta": 120.58}, "sites": [["Cu", "2a", 0, 0, 0], ["F", "4e", 0.2483, 0.1993, 0.7904]], "relaxed_in": "r²SCAN", "starting_structure": "a measured one from the Crystallography Open Database"}, "values": {"band_gap_eV": 4.7, "gap_type": "indirect", "least_direct_gap_eV": 4.88, "sizes_of_the_largest_moments_within_atomic_spheres_μB": {"Cu": 0.82}}, "measured": ["Measured: ordered moment 0.75 μB (for Cu, at 1.9 K, by neutron diffraction, on a powder).", "Measured: ordered moment 0.75 μB (monoclinic distorted rutile, for Cu, neutron powder diffraction)."], "ground_state": {"method": "r²SCAN", "program": "dft", "energy_above_hull_meV_per_atom": 0, "band_gap_eV": 1.37, "magnetic_order": "antiferromagnetic"}, "notes_on_the_results": {"notes": ["The remaining notes are on the crystal's structure and ground state.", "Only estimates put some other structures of this formula higher, so one may still be lower. They rest partly on a stored DFT result in the DFT code's r²SCAN, and partly on a structure that a learned potential relaxed, and DFT didn't."]}, "run_times": {"this_property": ["HSE06 single point with band energies (12 atoms, 75 k-points, bands at 4 k-points, spin-polarised): 4.3 min on 16 vCPUs (Intel Xeon)."]}}